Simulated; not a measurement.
{"formula": "BaSrMnSe3", "space_group": "Pnma", "property": "orbital make-up of the electronic states", "method": {"name": "r²SCAN+rVV10, with Löwdin's projections of the states", "program": "our DFT code", "known_error": "In our tests on 61 crystals, our DFT code and VASP agreed within 0.05 eV on a centre and 1 point on a share nine times in ten, but another choice of orbitals often changes a share by 10 to 60% of itself, and typically moves a centre by 0.1 eV, or by 0.3 for an early metal's d and 0.7 for a metal's p."}, "notes": ["Our DFT code projects the states on free atoms' orbitals, made orthogonal by Löwdin's method, and our own script averages over energy, so counts and shares are approximate.", "A shell's centre is the mean energy of the middle 80% of its filled states, over all its element's atoms, and its marks are the means around their 10% and 90% points. Its count includes its share of the bonds, so a formally empty shell has one too.", "Energies are from the valence-band top, and states are counted down to −12 eV, or −17 for Ba 5p and Se 4p. A shell may have gaps between its marks, so its centre is a mean and needn't be a level. Weight in a distant band can pull a mark far out, and the centre too.", "The shares of the highest filled and the lowest empty state are means over any states that are degenerate with them. Those within 0.3 eV can differ, since a flatter band nearby can outweigh that state.", "The rest of the states lies in shells that aren't named, such as most elements' outer s, or in no orbital, as between the atoms. Most metals' empty p shells aren't projected on, so their neighbours' counts and shares take in part of that weight.", "The empty d shells of Ba and Sr are projected on for the shares, and not for the counts.", "The d shells of Ba and Sr are wide enough to take in part of the neighbours' states, so their weight in the filled states can be too high.", "These states are calculated without spin–orbit coupling, which would split Ba 5p and Se 4p.", "The remaining notes are on the crystal's structure and ground state.", "Without a U, the gap in r²SCAN+rVV10 of a compound with moments on an open d shell can be several times too narrow.", "r²SCAN+rVV10 can choose the wrong magnetic order, or give one to a crystal that really has none."], "values": {"filled_shells": {"Ba 5p": {"electrons_per_atom": 6.0, "centre_eV": -12.68, "lower_mark_eV": -13.3, "upper_mark_eV": -11.6}, "Mn 3d": {"electrons_per_atom": 5.4, "centre_eV": -2.56, "lower_mark_eV": -3.5, "upper_mark_eV": -0.7}, "Se 4p": {"electrons_per_atom": 5.3, "centre_eV": -2.01, "lower_mark_eV": -3.6, "upper_mark_eV": -0.7}}, "shares_within_0.3_eV_of_the_valence_band_top_percent": {"Se 4p": 69, "Mn 3d": 21, "Ba 5d": 4, "Sr 4d": 2, "the rest": 4}, "shares_within_0.3_eV_of_the_conduction_band_bottom_percent": {"Ba 5d": 37, "Mn 3d": 35, "Sr 4d": 12, "Se 4p": 5, "the rest": 12}, "shares_of_the_highest_filled_state_percent": {"Se 4p": 74, "Mn 3d": 19, "Ba 5d": 3, "Sr 4d": 1, "the rest": 3}, "shares_of_the_lowest_empty_state_percent": {"Ba 5d": 38, "Sr 4d": 27, "Mn 3d": 22, "Se 4p": 3, "the rest": 10}}, "structure": {"cell": {"a": 8.972, "b": 4.302, "c": 17.705}, "sites": [["Ba", "4c", 0.2396, 0.25, 0.0408], ["Sr", "4c", 0.0774, 0.25, 0.7821], ["Mn", "4c", 0.1286, 0.25, 0.3639], ["Se", "4c", 0.0048, 0.25, 0.6016], ["Se", "4c", 0.1854, 0.25, 0.226], ["Se", "4c", 0.3823, 0.25, 0.4206]], "relaxed_in": "r²SCAN+rVV10", "starting_structure": "a calculated one from the Open Quantum Materials Database"}, "ground_state": {"method": "r²SCAN+rVV10", "program": "our DFT code", "energy_above_hull_meV_per_atom": 12, "magnetic_order": "antiferromagnetic"}, "notes_on_the_results": {"notes": ["The highest energy at which Ba 5p holds most of the states is −12.45 eV, with no empty range between that and the next filled states."]}, "run_times": {"this_property": ["Our DFT code, r²SCAN+rVV10 single point with density of states, 2 runs (48 atoms, 3×3×3 k-mesh, 196-point k-mesh for the density of states, spin-polarised): 12 to 17 min each on 16 vCPUs.", "Of these, the runs added for the analysis of the shells (methods run: r²SCAN+rVV10) used 4.5 vCPU-hours.", "Of these, the runs added for the analysis of the band edges (methods run: r²SCAN+rVV10) used 3.3 vCPU-hours.", "A calculation may also rest on runs that weren't added for it."]}}